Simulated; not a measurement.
{"formula": "Bi6FeTi4O18", "space_group": "Fmm2", "property": "magnetic ground state among collinear orders", "method": {"name": "r²SCAN+U (U = 2.5 eV on Fe and 1.4 eV on Ti)", "program": "dft", "known_error": "On oxides and halides with a U in our tests, it told rightly whether a magnet has a net moment or is an antiferromagnet in 158 of 184, missed measured ordered moments by 0.3 μB on average, and gave an order to 10 of 11 that really have none. Its competing phases and elements may have used any of our builds. Put on one zero, their energies agreed within 0.13 meV per atom in nine of ten, but about one magnetic run in fifty ended in another state."}, "notes": ["The moments are spins alone, and a site's is that within a sphere whose radius is about 0.4 of its atom's shortest bond.", "A label such as O5 counts that element's sites, in the structure's order.", "The values with spin–orbit coupling rest on a further run, with no atom moved and the spins started along c. All the others leave it out.", "The ground state's band edges weren't searched for again with spin–orbit coupling, so its gap with that may be too wide. The ground state's two gaps alone don't show whether spin–orbit coupling has inverted the bands.", "In our tests on oxides, the gap in r²SCAN with a U missed measured ones by 0.5 eV on average, and was about as often too wide as too narrow.", "With spin–orbit coupling a gap in r²SCAN+U is usually too narrow, unless the bands are inverted, so it needn't be nearer the real one than the gap without."], "caution": "Some of these results are doubtful; see the notes after them.", "values": {"magnetic_order": "antiferromagnetic", "kind_of_order_is_decided_in_this_method": true, "net_moment_μB_per_formula_unit": 0.0, "site_moments_μB": {"Fe": [3.28, -3.28], "O5": [0.03, -0.03]}, "with_spin_orbit": {"sizes_of_spin_moments_μB": {"Fe": 3.28}}, "without_it_on_the_same_k_points": {"sizes_of_spin_moments_μB": {"Fe": 3.28}}, "list_of_orders": [{"order": "the ground state's order (spins opposed in all of the Fe–Fe pairs at 4.01 Å, none at 5.75 Å and none at 24.25 Å)", "energy_meV_per_magnetic_atom": -56}, {"order": "spins opposed in all of the Fe–Fe pairs at 4.01 Å, none at 5.75 Å and all at 24.25 Å", "energy_meV_per_magnetic_atom": -56}, {"order": "spins opposed in half of the Fe–Fe pairs at 4.01 Å, none at 5.75 Å and half at 24.25 Å", "energy_meV_per_magnetic_atom": -32}, {"order": "spins opposed in half of the Fe–Fe pairs at 4.01 Å, all at 5.75 Å and half at 24.25 Å", "energy_meV_per_magnetic_atom": -31}, {"order": "parallel spins", "energy_meV_per_magnetic_atom": 0}]}, "structure": {"cell": {"a": 5.592, "b": 48.199, "c": 5.743}, "sites": [["Bi", "8c", 0, 0.0374, 0], ["Bi", "8c", 0, 0.1266, 0.0113], ["Bi", "8c", 0, 0.2244, 0.9596], ["Fe", "4a", 0, 0, 0.5762], ["Ti", "8c", 0, 0.083, 0.5701], ["Ti", "8c", 0, 0.1665, 0.5723], ["O", "8b", 0.25, 0.25, 0.2745], ["O", "8c", 0, 0.0433, 0.6343], ["O", "8c", 0, 0.1223, 0.6348], ["O", "8c", 0, 0.203, 0.6042], ["O", "8d", 0.2185, 0, 0.8826], ["O", "16e", 0.2412, 0.0827, 0.876], ["O", "16e", 0.242, 0.1597, 0.8646]], "relaxed_in": "r²SCAN+U (U = 2.5 eV on Fe and 1.4 eV on Ti)", "starting_structure": "a calculated one from the Materials Project"}, "ground_state": {"method": "r²SCAN+U", "program": "dft", "energy_above_hull_meV_per_atom": 49}, "notes_on_the_results": {"notes": ["By their coarse meshes of k-points, the list's energies can be several meV off.", "Spins are opposed in all of the Fe–Fe pairs at 4.01 Å and in none at 5.59 Å. The spins form alternating (001) layers, 2.9 Å apart. The pairs that O bridges at over 140° are Fe–O–Fe at 4.01 Å (160°), all opposed.", "This is the lowest state found from seven collinear starts. The list's distances and energies, per Fe, are from rougher runs with fewer k-points, on the structure relaxed from parallel spins. With the two compared states relaxed and with the full k-points, this state lies 56 meV per Fe below parallel spins. The list leaves out further states, from 0.0 up.", "The electrons with a U may settle in several states, and this is the lowest that a search found in this cell."]}}